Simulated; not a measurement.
{"formula": "Sc3MnAl3Ge2", "space_group": "P-62m", "property": "altermagnetism and spin splitting", "method": {"name": "r²SCAN", "program": "dft", "known_error": "Its classing of a given order agreed with a second analysis for all 137 antiferromagnets in our tests, so it is as sure as the calculated order and structure."}, "notes": ["The remaining notes are on the crystal's structure and ground state.", "r²SCAN can give a metal moments that are too large, or that the real one lacks, and can choose the wrong order."], "values": {"is_altermagnet": false, "largest_spin_moment_within_a_sphere_μB": 2.88}, "structure": {"cell": {"a": 6.706, "c": 4.023}, "sites": [["Sc", "3f", 0.4153, 0, 0], ["Mn", "1a", 0, 0, 0], ["Al", "3g", 0.7616, 0, 0.5], ["Ge", "2d", "1/3", "2/3", 0.5]], "relaxed_in": "r²SCAN", "starting_structure": "a calculated one from the Alexandria database"}, "ground_state": {"method": "r²SCAN", "program": "dft", "energy_above_hull_meV_per_atom": 0, "magnetic_order": "antiferromagnetic"}, "notes_on_the_results": {"notes": ["In the calculated order, spins are opposed in all of the Mn–Mn pairs at 4.02 Å. The real crystal's pattern can be another.", "It isn't an altermagnet, since a translation takes one spin's atoms to the other's, which makes the two spins' bands the same at every k-point. None of the orders that were searched is one."]}}